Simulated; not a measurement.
{"step": "Mo(NH2)F2* → Mo(NH)F2* + H*", "face": "β-Mo₂N(001)", "about": "Part of a network of reactions for the thermal atomic layer deposition of Mo2N on itself. The slab was cut from the crystal at rev-vdW-DF2's lattice (a = 4.244, c = 7.987 Å), and is 10.3 Å thick, with its lowest 67% of atoms held and Mo and N outermost. In rev-vdW-DF2 it had the lowest surface energy of 12 endings with the film's own formula, of 8 low-index faces that aren't polar, each in its smallest cell. In rev-vdW-DF2's tests of this slab with Cl, CO and an adatom, a finer k-mesh than the energies' moved an energy of adsorption by up to 0.03 eV (1.3%), a wider cell (where the site was the same) by 0.01 eV (0.4%), and more held layers by 0.01 eV (0.6%), where the percentages are of those energies' mean size. In rev-vdW-DF2 3.5% of the bulk crystal's phonon modes are imaginary, down to 125i cm⁻¹, so it may distort, though this slab didn't. By that functional's static energies this ending would take up more N wherever the film is stable, so a lone fragment here binds to a face that would probably be partly covered. Vibrations are taken on a rigid slab, so by the reduced mass the stretch of a bond to one of its N, other than H's, can be a quarter or more too low. The film is taken to be this form of the crystal, though it may grow in another, or be amorphous.", "method": "Plane-wave PAW DFT in our DFT code. rev-vdW-DF2 made the structures and vibrations, from starts that learned potentials proposed, and r²SCAN+rVV10, optB88-vdW and RPBE are single points on those structures. optB88-vdW is close kin to rev-vdW-DF2, so their agreement shows little, and RPBE has no dispersion, so it binds large fragments too weakly. A star marks what is adsorbed. Each fragment is alone in its cell on a clean face, where a film that grows is crowded and rough. Energies are electronic, with no zero-point energy unless they say so. The slab is Mo72N36, with its lowest 72 atoms held, in a cell of 1.08 nm² by 27.5 Å, with a dipole correction. Its k-mesh is 2×2 shifted for structures and 3×3 shifted for energies, which are extrapolated from a Gaussian smearing of 0.2 eV. Each energy had a search for lower electronic states. rev-vdW-DF2's also tested for a magnet, and the other methods have spin only where it found one. Wavenumbers are with the slab held still, so by the reduced mass the stretch of a bond to one of its atoms is too low, by up to about half where that atom is much the lighter. Reactants and products are each at their lowest found, and apart, from runs that aren't among those timed here. Atoms count as bonded within 1.22 times the sum of their covalent radii plus 0.1 Å, and hollows of different stacking aren't told apart.", "search": "The learned potential PET-MAD began 18 scans and 40 guesses with the bonds half made, and refined the lowest, which it also tried at 24 other places. Another learned potential climbed from 32 copies of the lowest tops. DFT tried 4 of the lowest paths, and a lower one may exist. Moves between sites and conformers are taken to be faster than the step. One calculator jumped between all these structures, which is the likely cause of any warning on its trajectory's energy.", "known_errors": ["Against 15 barriers of small molecules on Ru, Rh, Ir and NiAl, derived from measurements (three are those of functionals that match molecular beams, one of them RPBE), the mean absolute error was 0.41 eV (46% of the mean size) in rev-vdW-DF2, 0.50 (55%) in r²SCAN+rVV10, 0.35 (39%) in optB88-vdW and 0.16 (18%) in RPBE. On average rev-vdW-DF2 put the 7 from the gas 0.56 eV (77%) too low, the 5 splittings on the surface 0.29 eV (31%) too low and the 3 recombinations 0.28 eV (22%) too high. In rev-vdW-DF2, 29 differences between them of over 0.2 eV (0.87 on average) were 58% off, and 86% had the right sign. So rev-vdW-DF2 missed our pass mark (0.2 eV and 25%, with differences under 50% off and 85% right in sign). RPBE met it. Trends between faces are barely tested. No measured case had a halogen, a precursor or a large ligand, or was on Mo or a silicide.", "In all 26 whole reactions that were checked against tabulated enthalpies (of metal halides, carbonyls and RuO₄), all four methods put the way from the gaseous precursor to the film too far uphill, by a mean 1.6 to 1.9 eV a molecule (47% to 57% of the mean size). Their spread doesn't show this error, and how it's shared among the steps is unknown.", "A random 162 steps were searched again on PET-MAD alone, about three times as hard and from another seed. In rev-vdW-DF2 its top was over 0.1 eV lower (about 14% of a typical barrier) in 24, and that much higher in 11. Only 10 of the lower ones were converged saddles that lead to the products, and those were at most 0.5 eV lower.", "As a test of the program alone, VASP made r²SCAN+rVV10 single points on the same structures for 1099 steps of smaller fragments without spin. Its barriers differed from our DFT code's by a mean 0.004 eV (0.6% of their mean size), and by at most 0.03."], "outcome": "The top is a saddle that was converged on DFT's forces, with a negative curvature along its mode. DFT relaxations from its two sides gave the structures before and after it. Those could stop at 0.05 eV/Å, so either may be a shelf and no true minimum.", "top_above_the_reactants_eV": {"rev-vdW-DF2": 1.13, "r²SCAN+rVV10": 1.23, "optB88-vdW": 1.17, "RPBE": 1.14, "range": "0.10 eV, 9% of their mean size (0.10 eV without RPBE)"}, "reaction_energy_eV": {"rev-vdW-DF2": -0.1, "r²SCAN+rVV10": -0.03, "optB88-vdW": -0.06, "RPBE": -0.09, "range": "0.07 eV, of values near zero (0.07 eV without RPBE)", "signs": "too near zero to tell"}, "rates": {"about": "By transition-state theory, at kT/h over the highest in free energy of the top and the two sides, with no tunnelling, diffusion or count of equivalent paths. Where two fragments meet, a constant is per site, and is to be multiplied by both coverages. The adsorbate's atoms vibrate harmonically on a rigid slab, with imaginary modes and those under 50 cm⁻¹ raised to that, which understates the entropy of what is loosely bound.", "°C": [200, 300, 400], "forward": {"rev-vdW-DF2_zero_point_change_to_the_top_eV": -0.19, "rev-vdW-DF2_prefactor_over_the_top_at_300_°C_per_s": "9.5e+12", "log10_rate_constant_per_s": {"rev-vdW-DF2": [2.9, 4.7, 6.0], "r²SCAN+rVV10": [1.8, 3.8, 5.2], "optB88-vdW": [2.5, 4.4, 5.7], "RPBE": [2.7, 4.6, 5.9], "range": [1.1, 0.9, 0.8], "range_without_RPBE": [1.1, 0.9, 0.8]}}, "backward": {"rev-vdW-DF2_zero_point_change_to_the_top_eV": 0.01, "rev-vdW-DF2_prefactor_over_the_top_at_300_°C_per_s": "7.8e+12", "log10_rate_constant_per_s": {"rev-vdW-DF2": [-0.4, 2.0, 3.6], "r²SCAN+rVV10": [-0.8, 1.6, 3.3], "optB88-vdW": [-0.4, 2.0, 3.6], "RPBE": [-0.4, 1.9, 3.6], "range": [0.4, 0.4, 0.3], "range_without_RPBE": [0.4, 0.4, 0.3]}}}, "in_rev-vdW-DF2": {"apart": {"Mo(NH2)F2*": "Mo to 4 Mo; F to 1 Mo; N to 1 Mo", "Mo(NH)F2*": "Mo to 4 Mo; F to 1 Mo; N to 1 Mo", "H*": "H to 4 Mo"}, "along_the_path": {"before": {"eV_against_the_top_on_the_structures_mesh": -1.15, "parting_N4–H6_Å": 1.03, "bonded": "Mo to 4 Mo; F to 1 Mo; N to 1 Mo"}, "top": {"eV_against_the_top_on_the_structures_mesh": 0.0, "parting_N4–H6_Å": 1.4, "bonded": "Mo to 4 Mo; F to 1 Mo; N to 1 Mo; H to 1 Mo"}, "after": {"eV_against_the_top_on_the_structures_mesh": -1.22, "parting_N4–H6_Å": 2.94, "bonded": "Mo to 4 Mo; F to 1 Mo; N to 1 Mo; H to 4 Mo"}}, "at_the_top": {"bonds_to_the_slab_Å": {"Mo1–Mo(s)": [2.66, 2.73, 2.79, 2.87], "F2–Mo(s)": [2.08], "N4–Mo(s)": [2.09], "H6–Mo(s)": [1.87]}, "own_bonds_Å": {"Mo1–F2": 2.06, "Mo1–F3": 1.92, "Mo1–N4": 1.92, "N4–H5": 1.02}, "bader_charge_e": -0.81, "bader_charges_e": {"Mo1": 1.2, "F2": -0.68, "F3": -0.64, "N4": -1.09, "H5": 0.4, "H6": 0.0}, "work_function_eV": {"clean": 4.15, "with_it": 4.91}, "d_band_centre_of_the_bonded_atoms_when_clean_eV": -0.3, "largest_move_of_a_slab_atom_Å": 0.19, "wavenumbers_cm-1": "1288i 53 114 160 170 195 201 241 351 415 460 574 583 628 686 992 1470 3401", "structure_Å": "Mo1 0.00 0.00 1.57; F2 -1.50 -1.40 1.78; F3 -0.08 -0.06 3.48; N4 1.34 1.36 1.80; H5 1.49 1.92 2.63; H6 2.55 1.74 1.19; Mo(s) 1.42 1.53 -0.29; Mo(s) -1.58 -1.49 -0.30; Mo(s) 1.34 -1.45 -0.21; Mo(s) -1.50 1.43 -0.21"}}, "run_times": ["a search for a fragment's poses with the learned potential PET-MAD (114 atoms): 653 s on 16 vCPUs (AMD EPYC).", "a search for a step's saddles with the learned potential PET-MAD (114 atoms): 1,287 s on 16 vCPUs (Intel Xeon).", "rev-vdW-DF2 search for a saddle and its ends in our DFT code, with the learned potential PET-MAD choosing the steps, 2 runs (114 atoms): 1,187 to 1,793 s each on 16 vCPUs (AMD EPYC, Intel Xeon).", "rev-vdW-DF2 relaxation of a slab in our DFT code (108 atoms): 56 s on 16 vCPUs (AMD EPYC).", "rev-vdW-DF2 single point on a slab in our DFT code, with a search for lower electronic states, 3 runs (108 to 114 atoms): 31 to 1,487 s each on 16 vCPUs (AMD EPYC, Intel Xeon).", "r²SCAN+rVV10 single point on a slab in our DFT code, with a search for lower electronic states, 2 runs (108 to 114 atoms): 227 to 230 s each on 16 vCPUs (AMD EPYC).", "optB88-vdW single point on a slab in our DFT code, with a search for lower electronic states, 2 runs (108 to 114 atoms): 95 to 220 s each on 16 vCPUs (Intel Xeon).", "RPBE single point on a slab in our DFT code, with a search for lower electronic states, 2 runs (108 to 114 atoms): 122 to 157 s each on 16 vCPUs (Intel Xeon).", "searches for saddles and their ends with a learned potential, and not DFT (114 atoms): 20 s on one shared H100.", "rev-vdW-DF2 force constants of an adsorbate by finite differences in our DFT code (114 atoms): 740 s on 16 vCPUs (AMD EPYC)."]}